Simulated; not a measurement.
{"subject": "Diffusion of one Zn adatom on bare NiAl(110)", "series": ["Adatoms on bare NiAl(110), in which the adatom changes", "Zn adatoms on bare faces of compounds and semiconductors, in which the substrate changes"], "substrate": "The cell has Al₃₂Ni₃₂ and one adatom, in 11.43 × 9.90 Å at 125°, and is 21.6 Å high. The slab was cut from the bulk crystal, with 4 atomic layers. The lowest 2 are held at the bulk's places. Its lattice constants are r²SCAN+rVV10's. The clean slab was relaxed in each semilocal method, also from one random shake, which found nothing lower by over 0.02 eV.", "method": {"r²SCAN+rVV10": "Plane-wave PAW in the DFT code, with a cutoff of 510 eV (the middle of a smooth one), 3 × 3 k-points centred on Γ, Gaussian smearing of 0.15 eV extrapolated to zero, and a dipole correction. Sites and saddles were run without spin, unless a test of each found a lower magnetic state. Each site and saddle is converged to 0.03 eV/Å on DFT's own forces, and each saddle's DFT curvature along its path is negative or nearly zero, unless a doubt says otherwise. Forces had an SCF tolerance of 1e-6 eV an atom, which is looser than the default. Each energy had the default, and the program's search for lower electronic states.", "rev-vdW-DF2": "Converged in the same way in the same cell, with a cutoff of 420 eV. Its points began at r²SCAN+rVV10's, and it had no search of its own for other sites or paths.", "RPBE": "Converged in the same way in the same cell, with a cutoff of 420 eV. r²SCAN+rVV10's points didn't give its barriers, so it had a search of its own, from those paths.", "search": "The learned potential PET-OMat-S v1.0.0 and then PET-OMAD-S v1.0.0, corrected to this case's 18 r²SCAN+rVV10 points, proposed the structures. From 5 unlike places it found 2 sites and traced 3 paths between sites. Exchange with the surface's atoms isn't covered. Every energy here is DFT's, but which sites a saddle joins, and the stability of each point in other directions, rest on that corrected potential.", "left_out": "The energies have no zero-point or thermal part, and no spin–orbit coupling. The cell is neutral, and the surface has no defects but those named."}, "known_errors": ["Against 87 measured barriers on flat faces, mostly of metals, r²SCAN+rVV10's median error is 26% (0.08 eV), more often too high than too low, which misses our mark of 20%. Between cases that share an adatom or a substrate and differ by over 0.1 eV, it has the right order in 169 of 186 pairs, with a mean error of 47% of the mean difference. The measurements have errors too, and those of different laboratories sometimes differ severalfold. Only 9 of them aren't on metals (Ge(001), Si(001), TiO2(110), graphene), and there the median error is 31% (0.09 eV), or 26% in PBEsol.", "Against 26 measured adsorption energies of metal atoms, nearly all on metals, r²SCAN+rVV10's median error is 26% (0.53 eV; always guessing the measured median gives 15%), and it binds too strongly in 21. That misses our mark of 10%.", "A harder search from other starts, begun on another potential, was made for 19 random cases of this sort (4 slower ones, on the less symmetric faces above all, had not ended, and may do worse). It changed 1 of 18 barriers by over 0.03 eV (+0.12 eV), and 3 more had a value in only one of the searches. Rearranged structures are only met by chance, and it met one over 0.1 eV below the usual search's lowest in 4 of those cases. In one its lowest site was 0.1 eV (3%) lower.", "Thicker or wider slabs of this sort weren't tried with an adatom."], "meanings": "An adsorption energy is from the clean slab and the free atom, and is negative where the atom binds. A barrier for hopping is the highest saddle on the lowest route that was found from the adatom's lowest site to a copy of it, less that site's energy. A structure counts as rearranged, and not as a site, if an atom of the slab has left its place, or if the adatom lies over 2 Å below where it would touch the slab from above (by covalent radii).", "doubts": ["Some of these results are doubtful; see the notes after them."], "energies_eV": {"barrier for hopping, in the easiest direction": {"r²SCAN+rVV10": 0.394, "rev-vdW-DF2": 0.263, "RPBE": 0.224}, "barrier for hopping, in any other direction": {"r²SCAN+rVV10": 0.527, "rev-vdW-DF2": 0.439, "RPBE": 0.383}, "adsorption energy": {"r²SCAN+rVV10": -1.518, "rev-vdW-DF2": -1.022, "RPBE": -0.665}}, "agreement_between_methods": ["The barrier for hopping spans 0.170 eV among these 3 methods, or 58% of their mean size.", "The adsorption energy spans 0.853 eV among these 3 methods, or 80% of their mean size.", "They agree on the sign of each energy that more than one of them gives."], "rates_per_second": {"about": "At 25, 100, 250 and 400 °C, for crossing one copy of that saddle from the site that its barrier counts from, by transition-state theory with no tunnelling or recrossing. Every method takes r²SCAN+rVV10's prefactors, which treat the adatom alone, on a held slab, as a quantum harmonic oscillator. The prefactors haven't been checked against measurements, and an error of 0.1 eV in a barrier changes a rate 49-fold at 25 °C and 5.6-fold at 400 °C.", "hopping, in the easiest direction": {"prefactor": "5.7e12, 5.7e12, 5.6e12, 5.6e12 (from vibrations of 2.5, 3.3 and 5.1 THz at the site, and 1.5 and 5.0 THz across the saddle)", "r²SCAN+rVV10": "1.2e6, 2.7e7, 9.0e8, 6.3e9", "rev-vdW-DF2": "2.0e8, 1.6e9, 1.6e10, 6.0e10", "RPBE": "9.3e8, 5.3e9, 3.9e10, 1.2e11", "fastest_over_slowest": "7.5e2, 2.0e2, 43, 19"}, "hopping, in any other direction": {"prefactor": "2.8e12, 2.8e12, 2.8e12, 2.8e12 (from vibrations of 2.5, 3.3 and 5.1 THz at the site, and 3.5 and 4.3 THz across the saddle)", "r²SCAN+rVV10": "3.5e3, 2.2e5, 2.4e7, 3.2e8", "rev-vdW-DF2": "1.1e5, 3.3e6, 1.7e8, 1.5e9", "RPBE": "9.6e5, 1.9e7, 5.8e8, 3.8e9", "fastest_over_slowest": "2.7e2, 88, 24, 12"}}, "routes_in_r²SCAN+rVV10": {"barrier for hopping, in the easiest direction": "The route runs along [001]. On the corrected potential the route has 2 moves, of 1.7 and 1.7 Å, and advances by (2.8, 0.0) Å.", "barrier for hopping, in any other direction": "The route runs across [001]. On the corrected potential the route has 3 moves, of 1.7, 2.4 and 1.7 Å, and advances by (0.0, -4.0) Å."}, "sites_and_saddles_in_r²SCAN+rVV10": {"lowest site": {"nearest_neighbours_A": "2 Ni at 2.34, 1 Al at 2.70, 1 Al at 2.71", "height_over_the_clean_slab's_outermost_atom_A": 1.66, "most_displaced_atom_of_the_slab": "Al, by 0.09 Å", "adatom's_Bader_charge_e": 0.0, "adatom's_Hirshfeld_moment_muB": 0.0, "change_in_the_work_function_eV": -0.43, "atoms_around_the_adatom_A": "Zn 0.00 0.00 0.00; Ni -1.48 0.00 -1.81; Ni 1.48 0.00 -1.81; Al 0.00 2.09 -1.72; Al 0.00 -2.09 -1.72; Al 0.00 0.00 -3.74; Al 2.86 -2.03 -1.66; Al 2.86 2.03 -1.66; Al -2.87 -2.03 -1.66; Al -2.87 2.03 -1.66"}, "saddle of the hop in the easiest direction": {"energy_over_the_lowest_site_eV": 0.394, "nearest_neighbours_A": "1 Ni at 2.27", "height_over_the_clean_slab's_outermost_atom_A": 1.95, "most_displaced_atom_of_the_slab": "Al, by 0.08 Å", "adatom's_Bader_charge_e": 0.04, "adatom's_Hirshfeld_moment_muB": 0.0, "change_in_the_work_function_eV": -0.45, "adatom's_rough_share_of_the_motion_along_the_path": 0.98, "atoms_around_the_adatom_A": "Zn 0.00 0.00 0.00; Ni -0.15 0.79 -2.12; Al 1.33 -1.28 -1.99; Al -1.60 -1.27 -1.97; Ni 2.72 0.78 -2.13; Al 1.29 2.82 -1.97; Ni -3.01 0.78 -2.13; Al -1.57 2.81 -1.96; Ni -0.14 -3.27 -2.14"}, "saddle of the hop in another direction": {"energy_over_the_lowest_site_eV": 0.527, "nearest_neighbours_A": "2 Al at 2.47, 1 Ni at 2.62, 1 Ni at 2.69", "height_over_the_clean_slab's_outermost_atom_A": 1.76, "most_displaced_atom_of_the_slab": "Al, by 0.21 Å", "adatom's_Bader_charge_e": -0.21, "adatom's_Hirshfeld_moment_muB": 0.0, "change_in_the_work_function_eV": -0.36, "adatom's_rough_share_of_the_motion_along_the_path": 0.94, "atoms_around_the_adatom_A": "Zn 0.00 0.00 0.00; Al 1.60 -0.05 -1.89; Al -1.60 -0.05 -1.89; Ni 0.00 1.87 -1.83; Ni 0.00 -1.97 -1.84; Ni 0.00 -0.05 -3.86; Ni 2.92 2.00 -1.95; Ni -2.92 2.00 -1.95; Ni 2.92 -2.10 -1.95; Ni -2.92 -2.10 -1.95"}}, "in_the_other_searches": {"RPBE": {"lowest site": {"nearest_neighbours_A": "2 Ni at 2.43, 2 Al at 2.81", "size_of_the_adatom's_moment_muB": 0.0}, "saddle of the easiest hop": {"nearest_neighbours_A": "1 Ni at 2.35", "size_of_the_adatom's_moment_muB": 0.0}}}, "clean_surface": {"work_function_eV": {"r²SCAN+rVV10": 4.87, "rev-vdW-DF2": 4.87, "RPBE": 4.61}, "top_layer's_d_band_centre_from_the_Fermi_level_eV": {"r²SCAN+rVV10": {"Ni": -1.64}}}, "free_atom": {"moment_muB": {"r²SCAN+rVV10": 0.0, "rev-vdW-DF2": 0.0, "RPBE": 0.0}}, "notes_on_the_results": {"doubts": ["The separate search in RPBE gave a lower barrier for hopping in the easiest direction. Its saddle isn't quite r²SCAN+rVV10's, so the difference may be a missed path's, and not the functional's.", "The separate search in RPBE gave a lower barrier for hopping in any other direction. Its saddle isn't quite r²SCAN+rVV10's, so the difference may be a missed path's, and not the functional's."]}, "run_times": ["r²SCAN+rVV10 relaxation of a clean slab (64 atoms): 407 s on 16 vCPUs (AMD EPYC).", "search for sites and paths on the learned potential PET-OMat-S v1.0.0 (65 atoms): 62 s on 8 vCPUs (AMD EPYC).", "r²SCAN+rVV10 single points that steer the search in the DFT code, 3 runs (65 atoms): 9 to 19 s each on one H100.", "search for sites and paths on the learned potential PET-OMAD-S v1.0.0, corrected to the DFT points so far, 7 runs (65 atoms): 54 to 172 s each on 8 vCPUs (AMD EPYC, Intel Xeon).", "r²SCAN+rVV10 points that settle a minimum, and its search for lower states, in the DFT code, 2 runs (65 atoms): 30 to 40 s each on one H100.", "r²SCAN+rVV10 points that settle a saddle, and its search for lower states, in the DFT code, 2 runs (65 atoms): 46 to 47 s each on one H100.", "r²SCAN+rVV10 single point of a clean slab, with the search for lower states, in the DFT code (64 atoms): 502 s on 16 vCPUs (AMD EPYC).", "r²SCAN+rVV10 states of a free atom in the DFT code (1 atoms): 29 s on 8 vCPUs (AMD EPYC).", "r²SCAN+rVV10 single points for the adatom's vibrations in the DFT code, 3 runs (65 atoms): 18 to 22 s each on one H100.", "rev-vdW-DF2 relaxation of a clean slab, 2 runs (64 atoms): 36 to 160 s each on 16 vCPUs (AMD EPYC).", "rev-vdW-DF2 single point of a clean slab, with the search for lower states, in the DFT code (64 atoms): 246 s on 16 vCPUs (Intel Xeon).", "rev-vdW-DF2 states of a free atom in the DFT code (1 atoms): 14 s on 8 vCPUs (AMD EPYC).", "rev-vdW-DF2 points that settle a minimum, and its search for lower states, in the DFT code (65 atoms): 23 s on one H100.", "rev-vdW-DF2 points that settle a saddle, and its search for lower states, in the DFT code, 2 runs (65 atoms): 45 to 47 s each on one H100.", "RPBE relaxation of a clean slab, 2 runs (64 atoms): 27 to 177 s each on 16 vCPUs (AMD EPYC).", "RPBE single point of a clean slab, with the search for lower states, in the DFT code (64 atoms): 148 s on 16 vCPUs (AMD EPYC).", "RPBE states of a free atom in the DFT code (1 atoms): 7 s on 8 vCPUs (AMD EPYC).", "RPBE points that settle a minimum, and its search for lower states, in the DFT code (65 atoms): 27 s on one H100.", "RPBE points that settle a saddle, and its search for lower states, in the DFT code, 4 runs (65 atoms): 26 to 55 s each on one H100.", "RPBE single points that steer the search in the DFT code (65 atoms): 15 s on one H100."]}